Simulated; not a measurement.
{"formula": "Ag2Pt3Se8", "space_group": "C2/m", "property": "orbital make-up of the electronic states", "method": {"name": "r²SCAN, with Löwdin's projections of the states", "program": "our DFT code", "known_error": "In our tests on 61 crystals, our DFT code and VASP agreed within 0.05 eV on a centre and 1 point on a share nine times in ten, but another choice of orbitals often changes a share by 10 to 60% of itself, and typically moves a centre by 0.1 eV, or by 0.3 for an early metal's d and 0.7 for a metal's p."}, "notes": ["Our DFT code projects the states on free atoms' orbitals, made orthogonal by Löwdin's method, and our own script averages over energy, so counts and shares are approximate.", "A shell's centre is the mean energy of the middle 80% of its filled states, over all its element's atoms, and its marks are the means around their 10% and 90% points. Its count includes its share of the bonds, so a formally empty shell has one too.", "Energies are from the Fermi level, and states are counted down to −12 eV, or −17 for Se 4p. A shell may have gaps between its marks, so its centre is a mean and needn't be a level. Weight in a distant band can pull a mark far out, and the centre too.", "Densities of states are of both spins, and are converged to about 5%, except beside narrow peaks and in dips. Those at the Fermi level are averaged over about 0.1 eV, so beside a steep edge they take in its tail.", "The rest of the states lies in shells that aren't named, such as most elements' outer s, or in no orbital, as between the atoms. Most metals' empty p shells aren't projected on, so their neighbours' counts and shares take in part of that weight.", "These states are calculated without spin–orbit coupling, which would split Pt 5d and Se 4p."], "values": {"filled_shells": {"Ag 4d": {"electrons_per_atom": 9.7, "centre_eV": -4.08, "lower_mark_eV": -5.3, "upper_mark_eV": -2.6}, "Pt 5d": {"electrons_per_atom": 8.4, "centre_eV": -4.04, "lower_mark_eV": -5.8, "upper_mark_eV": -1.8}, "Se 4p": {"electrons_per_atom": 4.4, "centre_eV": -3.27, "lower_mark_eV": -6.0, "upper_mark_eV": -0.6}}, "states_at_the_fermi_level_per_eV_per_atom": 0.44, "mean_states_per_eV_per_atom_in_ranges_from_the_fermi_level": {"−1.5 to 0 eV": 0.62, "−0.3 to 0 eV": 0.63, "0 to 0.3 eV": 0.26, "0 to 1.5 eV": 0.3}, "shares_at_the_fermi_level_percent": {"Se 4p": 80, "Pt 5d": 10, "Ag 4d": 7, "the rest": 3}, "states_at_the_fermi_level_per_eV_per_atom_of_its_element": {"Ag 4d": 0.19, "Pt 5d": 0.19, "Se 4p": 0.57}}, "structure": {"cell": {"a": 12.503, "b": 7.436, "c": 6.559, "beta": 102.31}, "sites": [["Ag", "4i", 0.2916, 0, 0.9076], ["Pt", "2a", 0, 0, 0], ["Pt", "4h", 0, 0.2474, 0.5], ["Se", "4i", 0.1068, 0, 0.3723], ["Se", "4i", 0.3834, 0, 0.577], ["Se", "8j", 0.1166, 0.2255, 0.8611]], "relaxed_in": "r²SCAN", "starting_structure": "a calculated one from the Alexandria database"}, "ground_state": {"method": "r²SCAN", "program": "our DFT code", "energy_above_hull_meV_per_atom": 87, "magnetic_order": "none"}, "notes_on_the_results": {"notes": ["Within 1.5 eV of the Fermi level the density of states, per eV and atom and averaged over about 0.1 eV, is highest (0.91) at −1.40 eV. Within 1.5 eV of the Fermi level it is lowest (0.031) at +0.75 eV."]}, "run_times": {"this_property": ["Our DFT code, r²SCAN single point with density of states (13 atoms, 6×6×6 k-mesh, 1,210-point k-mesh for the density of states): 54 s on 16 vCPUs (AMD EPYC)."]}}